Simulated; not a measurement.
{"formula": "K2P2S6", "space_group": "Immm", "property": "Seebeck coefficient against doping and temperature", "of": {"carriers": "electrons"}, "method": {"name": "Boltzmann equation at a constant relaxation time, on r²SCAN's bands with spin–orbit coupling and without rVV10", "program": "The DFT code and BoltzTraP2 26.3.1", "known_error": "In our only tests with gaps over 1 eV in r²SCAN, on three oxides and TiCoSb, whose gaps reach 2.2 eV, it fell short of all 14 measured coefficients, typically by a third."}, "notes": ["BoltzTraP2 interpolated the bands from 184 k-points that symmetry leaves distinct, and misses further points near the edges by about 1 meV.", "Each mass is that of one parabolic band with as many electrons and the same conductivity or Seebeck coefficient.", "The values without an axis are for grains of all orientations side by side.", "While one sign of carrier conducts, the coefficient depends on how the relaxation time changes with energy, and not on its length. The second set of values has scattering in proportion to the density of states, which in doped crystals missed measurements by more, nearly always falling short, and sometimes had the wrong sign.", "The highest power factor is sought among the dopings of 10¹⁷ to 10²¹ per cm³ that give the coefficient the carriers' own sign, and leave the Fermi level within 0.5 eV of the gap.", "Doping only moves the Fermi level in the static crystal's bands, which is crude at 10²¹ per cm³. Phonon drag and polarons are left out, and whether the crystal can be so doped or so heated isn't calculated.", "The remaining notes are on the crystal's structure and ground state.", "The gap in r²SCAN+rVV10 is typically 20 to 30% too narrow, by our tests."], "caution": "Some of these results are doubtful; see the notes after them.", "structure": {"cell": {"a": 6.828, "b": 8.12, "c": 9.082}, "sites": [["K", "4g", 0, 0.2581, 0], ["P", "4i", 0, 0, 0.3383], ["S", "4h", 0, 0.1926, 0.5], ["S", "8m", 0.2478, 0, 0.2267]], "relaxed_in": "r²SCAN+rVV10", "starting_structure": "a calculated one from the Materials Project"}, "values": {"net_doping_per_cm3": [1e+18, 1e+19, 1e+20, 1e+21], "seebeck_coefficient_microvolt_per_K": {"300 K": [-566, -369, -185, -46], "600 K": [-654, -456, -261, -84], "900 K": [-694, -496, -299, -108]}, "seebeck_coefficient_with_scattering_by_density_of_states_microvolt_per_K": {"300 K": [-497, -301, -124, -38], "600 K": [-602, -404, -214, -65], "900 K": [-655, -457, -263, -85]}, "seebeck_coefficient_by_axis_microvolt_per_K": {"a": {"300 K": [-570, -373, -189, -46], "600 K": [-656, -458, -263, -81], "900 K": [-693, -495, -297, -102]}, "b": {"300 K": [-554, -358, -174, -54], "600 K": [-653, -455, -262, -95], "900 K": [-702, -504, -308, -123]}, "c": {"300 K": [-564, -368, -183, -45], "600 K": [-652, -454, -259, -83], "900 K": [-694, -496, -299, -110]}}, "conductivity_over_relaxation_time_1e18_per_ohm_m_s": {"300 K": [0.036, 0.36, 3.4, 24], "600 K": [0.029, 0.29, 2.8, 22], "900 K": [0.025, 0.25, 2.4, 20]}, "conductivity_over_relaxation_time_by_axis_1e18_per_ohm_m_s": {"a": {"300 K": [0.045, 0.45, 4.3, 32], "600 K": [0.037, 0.37, 3.6, 29], "900 K": [0.032, 0.32, 3.1, 26]}, "b": {"300 K": [0.012, 0.12, 1.1, 7.6], "600 K": [0.0093, 0.093, 0.89, 7.3], "900 K": [0.0081, 0.081, 0.79, 6.8]}, "c": {"300 K": [0.052, 0.52, 4.9, 33], "600 K": [0.041, 0.41, 4.0, 31], "900 K": [0.035, 0.35, 3.4, 28]}}, "undoped_seebeck_coefficient_microvolt_per_K": {"900 K": -90}, "undoped_seebeck_coefficient_with_scattering_by_density_of_states_microvolt_per_K": {"900 K": -274}, "undoped_seebeck_coefficient_by_axis_microvolt_per_K": {"a": {"900 K": 191}, "b": {"900 K": -702}, "c": {"900 K": -363}}, "undoped_conductivity_over_relaxation_time_1e18_per_ohm_m_s": {"900 K": 9.6e-05}, "undoped_conductivity_over_relaxation_time_by_axis_1e18_per_ohm_m_s": {"a": {"900 K": 0.00015}, "b": {"900 K": 2.1e-05}, "c": {"900 K": 0.00011}}, "undoped_carriers_of_each_sign_per_cm3": {"900 K": 2100000000000000.0}, "fermi_level_above_the_conduction_band_bottom_eV": {"300 K": [-0.1, -0.04, 0.03, 0.17], "600 K": [-0.27, -0.15, -0.03, 0.16], "900 K": [-0.46, -0.28, -0.1, 0.14]}, "conductivity_mass_in_electron_masses": {"300 K": [0.77, 0.78, 0.83, 1.2], "600 K": [0.96, 0.96, 0.99, 1.3], "900 K": [1.1, 1.1, 1.2, 1.4]}, "seebeck_mass_in_electron_masses": {"300 K": [1.7, 1.8, 1.8, 1.6], "600 K": [1.7, 1.7, 1.7, 1.5], "900 K": [1.6, 1.6, 1.6, 1.3]}, "highest_power_factor_over_relaxation_time_1e10_W_per_m_K2_s": {"300 K": 12, "600 K": 24, "900 K": 30}, "doping_at_that_power_factor_per_cm3": {"300 K": 2e+20, "600 K": 3e+20, "900 K": 4e+20}, "seebeck_coefficient_at_that_power_factor_microvolt_per_K": {"300 K": -145, "600 K": -172, "900 K": -180}, "gap_of_these_bands_eV": 1.92}, "ground_state": {"method": "r²SCAN+rVV10", "program": "dft", "energy_above_hull_meV_per_atom": 0, "magnetic_order": "none"}, "notes_on_the_results": {"notes": ["The bands have a gap of 1.92 eV, against a gap of 1.92 eV without spin–orbit coupling.", "Within 0.3 eV of their bottom, the conduction bands have minima at the zone-boundary point k = (0, 0.5, 0.5) (2 valleys). Here k is in the reciprocal axes of the conventional cell. Valleys with a barrier of under 15 meV between them count as one.", "The undoped values hang on the gap, and the coefficient above all on the assumption that electrons and holes have the same relaxation time. At 900 K they hold only for a perfect crystal, since a real one's defects can outnumber so few carriers. At 900 K the coefficient can be tens of μV/K off, since the sums count no state over 18 kT from the Fermi level. At 300 and 600 K the gap is too wide for the sums to give them."]}, "run_times": {"this_property": ["r²SCAN single point, 2 runs (10 atoms): 6 s (45 k-points) and 10 s (144 k-points) on 4 vCPUs (AMD EPYC).", "r²SCAN single point with band energies, 2 runs (10 atoms, 45 k-points): 7 s (bands at 16 k-points) and 10 s (bands at 52 k-points) on 4 vCPUs (AMD EPYC).", "r²SCAN+SOC single point with band energies, 3 runs (10 atoms, 45 k-points): from 10 s (bands at 33 k-points) to 18 s (bands at 94 k-points) on 16 vCPUs (AMD EPYC), summing to 44 s.", "BoltzTraP2, band interpolation and Boltzmann transport (10 atoms, 10 bands, 184 irreducible k-points): 5 s on 4 vCPUs (AMD EPYC).", "BoltzTraP2, band interpolation and search for valleys (10 atoms, 10 bands, 184 irreducible k-points): 3 s on 4 vCPUs (AMD EPYC).", "Together these used 14 vCPU-minutes."]}}